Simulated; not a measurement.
{"formula": "CaMg(CO3)2", "space_group": "R-3", "property": "relaxed structure and ground state", "method": {"name": "MS2", "program": "VASP 6.6.1", "in_general": "The crystal is relaxed with density functional theory in VASP, a plane-wave PAW code, using MS2, a meta-GGA functional, with spin. DFT starts from a learned potential's guess (PET-MAD or PET-OMat) where that lies near the starting structure, and from the starting structure too where the guess goes far. A few collinear magnetic orders are tried wherever a moment survives, and the relaxation keeps the starting symmetry unless such an order lowers it. All this is at 0 K, for perfectly ordered crystals, without zero-point energy, spin–orbit coupling, a Hubbard U or long-range dispersion forces. VASP gives the energies, forces and stresses, and our own optimiser moves the atoms and the cell, with the stress corrected for the finite cutoff. In our tests, runs on one structure settled in states up to 0.17 eV per atom apart, and volumes were up to 8% too small."}, "structure": {"cell": {"a": 4.808, "c": 15.984}, "sites": [["Ca", "3a", 0, 0, 0], ["Mg", "3b", 0, 0, 0.5], ["C", "6c", 0, 0, 0.2423], ["O", "18f", 0.0348, 0.2831, 0.2435]], "relaxed_in": "MS2", "starting_structure": "a measured one from the Crystallography Open Database", "before_relaxation": {"space_group": "R-3", "cell": {"a": 4.807, "c": 16.002}, "sites": [["Ca", "3a", 0, 0, 0], ["Mg", "3b", 0, 0, 0.5], ["C", "6c", 0, 0, 0.2429], ["O", "18f", 0.0354, 0.2834, 0.2439]]}}, "values": {"volume_Å3_per_atom": 10.67, "density_g_per_cm3": 2.87, "formation_energy_eV_per_atom": -2.196, "band_gap_eV": 5.74, "least_direct_gap_eV": 6.16, "magnetic_order": "none"}, "measured": ["Measured at 297 K: a = 4.807 Å and c = 16.002 Å (Reeder and Markgraf, American Mineralogist 71, 795, 1986; COD 9001004). The relaxed volume is 0.1% smaller. In the measured cell, the relaxed fractional coordinates put every atom within 0.01 Å of its measured place."], "notes_on_the_results": {"notes": ["Relaxed CaMg(CO₃)₂: space group R-3, 10 atoms in the primitive cell, 10.67 Å³ per atom, 2.87 g/cm³", "Neighbours: Ca has 6 O at 2.38 Å [CaO₆ octahedron]. Mg has 6 O at 2.08 Å [MgO₆ octahedron]. C has 3 O at 1.29 Å. O has 1 C at 1.29 Å, 1 Mg at 2.08 Å and 1 Ca at 2.38 Å. The shortest Ca–Mg distance is 3.85 Å.", "Formation energy: −2.196 eV per atom, from fcc Ca (space group Fm-3m), hcp Mg (space group P6_3/mmc), graphite (space group P6_3/mmc) and O₂ molecules.", "Magnetism: no moments survive from a start with parallel spins.", "Band gap (MS2): 5.74 eV, indirect, from a point near k = (0.61, −0.44, 0.19) to a point near k = (0, 0, 1.15). The least direct gap is 6.16 eV, at the zone-boundary point k = (0, 0.5, 1). Here k is in the reciprocal axes of the conventional cell."]}, "run_times": {"this_calculation": ["VASP, MS2 single point, 2 runs (10 atoms): 63 s (4×4×4 k-mesh, spin-polarised, light settings) and 1.9 min (196 k-points) on 4 vCPUs (AMD EPYC).", "The learned potential PET-OMat, finite-difference Hessian to precondition DFT's relaxation (10 atoms): 9 s on 4 vCPUs (Intel Xeon).", "VASP, MS2 relaxation (10 atoms, 4×4×4 k-mesh, 3 steps): 2.3 min on 4 vCPUs (AMD EPYC).", "VASP, MS2 single point with band energies (10 atoms, 98 k-points, bands at 243 k-points): 9.8 min on 4 vCPUs (AMD EPYC).", "Together these used 61 vCPU-minutes."]}}